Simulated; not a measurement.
{"fragment": "C2H2", "formula": "C2H2", "covered_by": "B*, 24 in the cell, or 23.8 a nm²", "face": "Rh(111)", "about": "Part of a network of reactions for the thermal atomic layer deposition of Rh on itself. The slab was cut from the crystal at rev-vdW-DF2's lattice (a = 3.811 Å), and is 6.6 Å thick, with its lowest 50% of atoms held. In rev-vdW-DF2's tests of this slab with Cl, CO and an adatom, a finer k-mesh than the energies' moved an energy of adsorption by up to 0.01 eV (0.6%), a wider cell (where the site was the same) by 0.04 eV (2.1%), and more held layers by 0.06 eV (3.0%), where the percentages are of those energies' mean size. The clean slab has no moment in rev-vdW-DF2, but r²SCAN+rVV10 has a magnetic state that is 3 meV an atom lower, which isn't used.", "method": "Plane-wave PAW DFT in our DFT code. rev-vdW-DF2 made the structures and vibrations, from starts that learned potentials proposed, and r²SCAN+rVV10, optB88-vdW and RPBE are single points on those structures. optB88-vdW is close kin to rev-vdW-DF2, so their agreement shows little. RPBE has no dispersion, so it binds large fragments too weakly, to the slab and to each other. A star marks what is adsorbed. Energies are electronic, with no zero-point energy unless they say so. PET-MAD ran with D3 dispersion. The slab is Rh64, with its lowest 32 atoms held, in a cell of 1.01 nm² by 25 Å, with a dipole correction. Its k-mesh is 2×2 shifted for structures and 3×3 shifted for energies, which are extrapolated from a Gaussian smearing of 0.2 eV. Each energy had a search for lower electronic states. rev-vdW-DF2's also tested for a magnet, and the other methods have spin only where it found one. In a bond or a structure the slab's atoms are marked (s) and the layer's (l), and z is from the slab's highest atom under the layer alone. Atoms count as bonded within 1.22 times the sum of their covalent radii plus 0.1 Å, and hollows of different stacking aren't told apart. Wavenumbers are with the slab held still, so by the reduced mass the stretch of a bond to one of its atoms is too low, by up to about half where that atom is much the lighter. The layer is held still too, so the stretch of a heavy atom's bond to one of its light atoms can be several times too low. The layer serves as the surface. Its atoms stay near their places in the lowest arrangement found in which all touch the slab, and none of the slab's moves by over about 1.8 Å. Each energy is taken against that layer alone. Whatever the equation names is added to the whole layer. Whether such a layer would form, or last at a process's temperature, isn't tested here.", "the_layer_alone_in_rev-vdW-DF2": {"copies_by_their_bonds": {"B to 3 Rh": 8, "B to 6 Rh": 6, "B to 4 Rh": 4, "B to 2 Rh": 3, "B to 5 Rh": 2, "B to 1 Rh": 1}, "contacts_of_bonding_length_between_copies": {"B–B": 23}, "copies_under_a_slab_atom": 8, "it_rebuilds_the_face": "It moves atoms of the slab by up to about 1.7 Å."}, "known_errors": ["Against 9 binding energies of H, O and small molecules on Ru, Rh and Ir, derived from measurements, the mean absolute error was 0.33 eV (29% of the mean size) in rev-vdW-DF2, 0.49 (43%) in r²SCAN+rVV10, 0.33 (29%) in optB88-vdW and 0.29 (25%) in RPBE. In rev-vdW-DF2, all of them were too strong. RPBE's error is mostly that of NH₃ and two alkanes, which it binds too weakly or not at all. In rev-vdW-DF2, 7 differences between them of over 0.2 eV (0.61 on average) were 25% off, and 100% had the right sign. So rev-vdW-DF2 missed our pass mark (0.2 eV and 25%, with differences under 50% off and 85% right in sign). Trends between faces are barely tested. No measured case had a halogen, a precursor or a large ligand, or was on Mo or a compound.", "That check is of clean faces. Among spectators only two values were checked, water's binding among O on Ru and CO's barrier to burning among O on Rh (with 0.44 of a layer, against the measured 0.5), and the mean absolute error was 0.18 eV (20% of the mean size) in rev-vdW-DF2, 0.33 (37%) in r²SCAN+rVV10, 0.18 (21%) in optB88-vdW and 0.27 (30%) in RPBE. These are too few for a pass.", "A lower arrangement may exist. A fragment that is no step's reactant has seldom had such a start.", "Of 161 random states and tops on covered faces, a search twice as long from another seed found one lower by over 0.1 eV for 29 (18%), by 1.12 eV at most, and only a higher one for 25. It found one for 1 of the 2 that had none.", "In 14 random cases with no spin in the narrower cells, VASP's r²SCAN+rVV10 gave the saddles' heights over their two ends within 0.008 eV of this program's on average (1.0% of their mean size), and 0.04 eV at worst."], "search": "The learned potential PET-MAD relaxed 40 starts, and then 16 changes to the lowest. Another learned potential relaxed the lowest again, with more starts. DFT relaxed 3 of the proposed structures.", "reaction": "C2H2(g) → C2H2*", "its_energy_eV": {"covered": {"r²SCAN+rVV10": -3.63, "optB88-vdW": -3.48, "RPBE": -2.87, "signs": "agree"}, "clean": {"rev-vdW-DF2": -2.86, "r²SCAN+rVV10": -3.15, "optB88-vdW": -2.71, "RPBE": -2.1}}, "rise_from_the_clean_face_eV": {"rev-vdW-DF2": -0.61, "r²SCAN+rVV10": -0.48, "optB88-vdW": -0.77, "RPBE": -0.78, "range": "0.30 eV, 45% of their mean size (0.29 eV without RPBE)", "signs": "agree"}, "in_rev-vdW-DF2": {"bonded": "C to 1 B (×2)", "bonded_on_the_clean_face": "C to 2 Rh (×2)", "bonds_to_the_slab_Å": {"C1–B(l)": [1.55], "C3–B(l)": [1.54]}, "own_bonds_Å": {"C1–H2": 1.1, "C1–C3": 1.36, "C3–H4": 1.1}, "bader_charge_e": -1.25, "bader_charges_e": {"C1": -0.64, "H2": 0.04, "C3": -0.69, "H4": 0.04}, "work_function_eV": {"the_layer_alone": 5.39, "with_it": 5.05}, "structure_Å": "C1 0.00 0.00 2.47; H2 0.04 0.27 3.53; C3 0.44 -1.20 2.01; H4 0.84 -1.96 2.69; B(l) -0.45 1.01 1.39; B(l) 0.33 -1.42 0.49"}, "doubts": ["Some of these results are doubtful; see the notes after them."], "notes_on_the_results": {"doubts": ["C2H2* moves distant atoms of the slab or the layer by up to 1.3 Å, so its energy may include a change of the face itself."]}, "run_times": ["a search for a fragment's layers with the learned potential PET-MAD (88 atoms): 3,239 s on 16 vCPUs (AMD EPYC).", "anneals by molecular dynamics, and relaxations with a learned potential, and not DFT (88 atoms): 125 s on one shared H100.", "relaxations with a learned potential, and not DFT, 2 runs (88 to 92 atoms): 2 to 17 s each on one shared H100.", "rev-vdW-DF2 relaxation of a slab in our DFT code, 8 runs (88 to 92 atoms): 79 to 188 s each on 16 vCPUs (AMD EPYC, Intel Xeon).", "rev-vdW-DF2 single point on a slab in our DFT code, with a search for lower electronic states, 6 runs (88 to 92 atoms): 30 to 324 s each on 16 vCPUs (AMD EPYC, Intel Xeon).", "a search for a fragment's poses with the learned potential PET-MAD (92 atoms): 361 s on 16 vCPUs (Intel Xeon).", "r²SCAN+rVV10 single point on a slab in our DFT code, with a search for lower electronic states, 3 runs (88 to 92 atoms): 220 to 276 s each on 16 vCPUs (Intel Xeon).", "optB88-vdW single point on a slab in our DFT code, with a search for lower electronic states, 3 runs (88 to 92 atoms): 60 to 82 s each on 16 vCPUs (AMD EPYC, Intel Xeon).", "RPBE single point on a slab in our DFT code, with a search for lower electronic states, 3 runs (88 to 92 atoms): 45 to 145 s each on 16 vCPUs (AMD EPYC, Intel Xeon).", "rev-vdW-DF2 force constants of an adsorbate by finite differences in our DFT code (92 atoms): 1,203 s on 16 vCPUs (Intel Xeon)."]}